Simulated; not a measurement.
{"material": "amorphous SiO₂/largely crystalline HfO₂ with an oxide layer of 50% Hg and 50% Sn", "family": "dipole layers between amorphous silica and largely crystalline hafnia", "design": {"dopant": "Hg", "codopant": "Sn", "share": 50}, "added_cations_1e14_per_cm2": {"Hg": 3.63, "Sn": 3.63}, "method": "Learned potentials made this structure. NEP89 quenched the two films, and PET-MAD relaxed them, and then, with every mass set to 25 u, melted the middle of the stack at 5000 K, held it at 3200 K for 4.5 ps, cooled it to 1400 K in 9 ps and then to 100 K, and relaxed it. r²SCAN at 500 eV (PAW, Γ point, dipole correction) then relaxed it for up to 12 steps, towards 0.12 eV/Å. Atoms tagged 0 stayed where the potentials put them, and those tagged 2 moved as one body. The undoped stacks' and crystalline oxides' values were calculated beforehand in the DFT code, with the same PAW files. A threshold shift is the vacuum step of a blank, which is the same stack with a layer of HfO₂, less this stack's.", "check_against_measurements": "This method missed its check: for six elements, differences between mean shifts were 0.32 V off, where 0.25 was allowed and predicting no change gives 0.44. That supports a large change's direction, and not its size. The other quantities are unchecked. No measured shift was compared for Hg. No measured shift was compared for Sn.", "limits": "There is no silicon channel, gate metal or fixed charge, and the layer was put at the interface by hand. The potentials have no explicit long-range electrostatics. PET-MAD's energies favour large dipoles more than r²SCAN's do, so it probably exaggerates differences between layers. The slab's free faces can set its gap. The melt's height is fixed by an assumed volume for each oxide, which the added thickness mostly repeats.", "note": "This is one small glass. Its step scatters from glass to glass by 0.6 to 1.2 V, depending on the layer, so only the mean of many is a prediction. A state's shares are as the DFT code divides it among the atoms, and another division would give other shares.", "zero_of_the_shifts": "The blank only adds HfO₂ to HfO₂, which should shift nothing, yet its vacuum step lies 0.26 ± 0.05 V from that of the stack with no layer, for an unknown cause. So the zero of these shifts is unsure by about that much, and those from the blank were mostly more negative than the measured ones.", "threshold_shift_of_all_cells_V": {"mean": -0.387, "standard_error": 0.074, "cells": 104, "mean_from_the_stack_with_no_layer": -0.126}, "r2SCAN": {"vacuum_step_hafnia_less_silica_eV": -1.605, "slab_gap_eV": 3.047, "highest_filled_state_shares": {"O": 0.92, "Si": 0.01, "Hf": 0.03, "Sn": 0.0, "Hg": 0.03}, "lowest_empty_state_shares": {"O": 0.58, "Si": 0.02, "Hf": 0.08, "Sn": 0.23, "Hg": 0.09}, "threshold_shift_V": 0.503, "largest_force_left_eV_per_angstrom": 0.199, "dopants": {"Hg": {"effective_coordination_number": 2.0, "oxygen_bond_angstrom": 1.99, "share_of_its_oxygens_on_Si": 0.5, "share_of_its_oxygens_on_Hf": 0.5}, "Sn": {"effective_coordination_number": 5.06, "oxygen_bond_angstrom": 2.035, "share_of_its_oxygens_on_Si": 0.17, "share_of_its_oxygens_on_Hf": 0.78}}, "Si_O_Si_bridges": 44, "oxygens_on_one_Si": 8, "O_O_bonds": 0}, "structure_from_the_learned_potentials": {"cell_angstrom": [10.5, 10.5, 29.0], "elements": "O Si O Si O O Si Si O Si O Si O O O O Si O O O O Si Si O O O Si O O O O O Si O O O O Si O O O O Si O O Si Si Si O O O Si O O Si O O O O O O Si Si O O O O O Si Si Si Si O O O O O Hf O Hf O Hf O O O O Hf O O O Hf O O O Hf Hf O O O O O Hf O O O Hf O O O O O Hf Hf Hf Hf Hf Hf O O Hf O O O O Hf Hf O Hf O O Hf O Hf O O O O Hf Hf Hf O O O O Sn O Hg O O O O Sn O O Hg O Hg O Sn O O Sn O Hg", "tags": "11000111100000111010100001100110101010001001010000001100100111111111110012121112111122121221121111122122122212211212212221221212222211112212121111111111111111111111", "positions_angstrom": [[5.2, 10.257, 12.165], [6.828, 2.703, 11.068], [5.775, 4.204, 5.49], [0.482, 7.724, 6.133], [7.397, 4.171, 7.5], [2.903, 3.671, 9.915], [6.708, 10.252, 11.512], [1.308, 9.67, 12.002], [7.282, 3.815, 12.137], [7.151, 4.893, 6.053], [1.87, 5.605, 8.368], [2.647, 4.184, 8.379], [4.549, 8.046, 6.391], [10.038, 4.964, 7.364], [7.423, 2.788, 9.577], [9.299, 5.497, 12.198], [5.708, 7.085, 9.84], [0.224, 9.252, 5.589], [7.262, 7.702, 9.772], [6.677, 8.81, 7.504], [5.274, 2.877, 10.633], [1.114, 0.074, 6.041], [10.056, 5.0, 5.733], [2.691, 8.866, 8.294], [0.391, 0.531, 7.409], [1.393, 5.374, 12.062], [3.82, 3.216, 11.167], [0.072, 7.45, 7.709], [1.223, 1.496, 5.26], [10.306, 5.892, 9.905], [0.906, 0.663, 11.463], [8.544, 4.627, 5.229], [3.094, 8.973, 9.837], [0.797, 4.043, 5.253], [3.377, 1.906, 12.02], [3.434, 2.932, 5.544], [6.83, 10.133, 9.867], [5.918, 7.465, 7.022], [4.088, 4.281, 7.643], [10.306, 6.548, 5.251], [2.718, 9.984, 12.776], [8.363, 1.619, 7.594], [0.286, 5.98, 8.389], [0.246, 3.44, 10.775], [2.669, 10.062, 6.095], [7.184, 4.141, 13.756], [9.507, 0.617, 8.217], [7.537, 9.067, 8.85], [5.611, 6.534, 8.314], [2.092, 7.518, 6.081], [8.942, 9.605, 8.322], [4.738, 3.371, 6.447], [7.098, 1.282, 11.754], [9.772, 1.24, 9.675], [7.131, 2.637, 7.984], [1.788, 3.089, 7.506], [1.476, 9.605, 15.739], [5.706, 2.26, 7.217], [6.842, 6.506, 6.085], [8.713, 9.803, 15.119], [4.433, 8.067, 10.091], [10.356, 1.856, 11.037], [4.965, 5.684, 12.547], [5.654, 6.084, 11.113], [3.992, 4.365, 12.322], [1.764, 8.668, 10.758], [3.879, 6.692, 13.188], [3.498, 10.493, 10.244], [3.737, 0.329, 11.827], [0.019, 5.001, 11.27], [1.808, 2.898, 5.869], [3.081, 8.616, 6.729], [9.136, 0.094, 20.175], [2.013, 9.024, 23.767], [5.664, 5.465, 20.023], [5.513, 9.022, 23.763], [3.699, 4.248, 18.482], [7.491, 4.088, 19.201], [9.012, 5.223, 20.129], [3.764, 2.625, 23.329], [1.454, 7.835, 19.292], [3.716, 9.76, 19.414], [7.601, 1.015, 17.598], [8.04, 3.908, 17.387], [3.766, 4.094, 21.938], [7.266, 4.093, 21.947], [9.206, 0.242, 16.875], [2.022, 6.581, 23.712], [4.874, 8.445, 15.485], [0.263, 4.097, 21.951], [7.263, 2.62, 23.334], [8.842, 2.622, 19.666], [6.048, 2.664, 19.53], [9.013, 6.58, 23.719], [3.899, 2.632, 19.731], [3.09, 8.167, 16.151], [3.097, 1.623, 15.52], [3.07, 9.576, 17.541], [9.256, 7.803, 19.869], [2.017, 3.773, 23.759], [7.268, 1.368, 21.748], [3.789, 6.189, 19.438], [3.772, 6.622, 21.753], [0.256, 1.371, 21.753], [7.607, 6.382, 17.972], [5.516, 5.212, 22.235], [0.261, 9.343, 21.953], [7.266, 6.621, 21.757], [0.071, 1.405, 15.935], [3.762, 9.342, 21.946], [9.012, 3.772, 23.767], [8.803, 5.536, 16.518], [0.3, 2.096, 19.705], [3.765, 7.874, 23.34], [0.101, 9.302, 19.357], [0.263, 7.876, 23.347], [9.014, 5.212, 22.243], [1.965, 5.437, 20.111], [5.515, 1.328, 23.699], [7.264, 7.873, 23.343], [3.762, 1.368, 21.747], [1.905, 10.288, 20.173], [7.266, 9.34, 21.949], [5.515, 6.578, 23.713], [7.256, 7.493, 19.582], [0.262, 2.624, 23.337], [1.307, 2.849, 17.771], [5.514, 10.456, 22.23], [0.266, 6.623, 21.761], [9.012, 9.024, 23.771], [2.012, 10.46, 22.236], [5.511, 3.77, 23.76], [7.256, 0.814, 19.525], [5.353, 0.169, 20.158], [7.134, 9.281, 18.995], [0.324, 0.636, 18.309], [2.012, 1.332, 23.704], [9.012, 10.46, 22.237], [2.002, 0.928, 16.891], [2.017, 5.213, 22.237], [0.155, 5.524, 17.621], [9.01, 1.33, 23.71], [3.506, 1.233, 18.467], [4.675, 7.969, 19.345], [10.487, 8.545, 14.918], [0.202, 8.975, 12.946], [10.025, 1.795, 14.091], [9.366, 2.023, 12.285], [7.529, 9.135, 12.333], [6.632, 2.787, 14.455], [6.094, 5.398, 13.669], [0.174, 6.302, 19.602], [9.28, 7.08, 15.285], [8.374, 4.635, 14.724], [8.476, 7.33, 12.138], [9.835, 8.991, 17.52], [4.84, 2.256, 14.968], [1.676, 7.263, 14.87], [2.039, 4.623, 17.227], [2.231, 4.44, 15.239], [3.06, 6.49, 17.397], [2.238, 5.724, 13.755], [2.012, 2.789, 20.337], [6.778, 9.007, 15.186]]}, "structure_after_r2SCAN": {"cell_angstrom": [10.5, 10.5, 29.0], "elements": "O Si O Si O O Si Si O Si O Si O O O O Si O O O O Si Si O O O Si O O O O O Si O O O O Si O O O O Si O O Si Si Si O O O Si O O Si O O O O O O Si Si O O O O O Si Si Si Si O O O O O Hf O Hf O Hf O O O O Hf O O O Hf O O O Hf Hf O O O O O Hf O O O Hf O O O O O Hf Hf Hf Hf Hf Hf O O Hf O O O O Hf Hf O Hf O O Hf O Hf O O O O Hf Hf Hf O O O O Sn O Hg O O O O Sn O O Hg O Hg O Sn O O Sn O Hg", "tags": "11000111100000111010100001100110101010001001010000001100100111111111110012121112111122121221121111122122122212211212212221221212222211112212121111111111111111111111", "positions_angstrom": [[5.228, 10.054, 12.093], [6.806, 2.894, 11.024], [5.775, 4.204, 5.49], [0.482, 7.724, 6.133], [7.397, 4.171, 7.5], [2.845, 3.655, 9.916], [6.714, 10.372, 11.466], [1.336, 9.902, 11.982], [7.44, 3.952, 12.07], [7.151, 4.893, 6.053], [1.87, 5.605, 8.368], [2.647, 4.184, 8.379], [4.549, 8.046, 6.391], [10.038, 4.964, 7.364], [7.458, 2.74, 9.57], [9.399, 5.754, 12.281], [5.679, 7.117, 9.839], [0.224, 9.252, 5.589], [7.225, 7.748, 9.801], [6.677, 8.81, 7.504], [5.345, 3.416, 10.529], [1.114, 0.074, 6.041], [10.056, 5.0, 5.733], [2.691, 8.866, 8.294], [0.391, 0.531, 7.409], [1.441, 5.668, 11.836], [3.874, 3.357, 11.132], [0.072, 7.45, 7.709], [1.223, 1.496, 5.26], [10.191, 5.892, 9.852], [1.022, 0.932, 11.476], [8.544, 4.627, 5.229], [3.098, 9.047, 9.822], [0.797, 4.043, 5.253], [3.72, 1.962, 11.941], [3.434, 2.932, 5.544], [6.905, 10.22, 9.836], [5.918, 7.465, 7.022], [4.088, 4.281, 7.643], [10.306, 6.548, 5.251], [2.769, 10.14, 12.739], [8.363, 1.619, 7.594], [0.286, 5.98, 8.389], [0.162, 3.548, 11.005], [2.669, 10.062, 6.095], [7.243, 4.303, 13.67], [9.507, 0.617, 8.217], [7.537, 9.067, 8.85], [5.611, 6.534, 8.314], [2.092, 7.518, 6.081], [8.942, 9.605, 8.322], [4.738, 3.371, 6.447], [6.649, 1.465, 11.736], [9.909, 1.326, 9.583], [7.131, 2.637, 7.984], [1.788, 3.089, 7.506], [1.522, 10.1, 15.359], [5.706, 2.26, 7.217], [6.842, 6.506, 6.085], [8.652, 10.278, 14.916], [4.403, 8.097, 10.062], [10.333, 1.938, 10.984], [4.884, 5.777, 12.542], [5.614, 6.162, 11.136], [3.867, 4.494, 12.312], [1.756, 8.856, 10.755], [3.868, 6.859, 13.183], [3.57, 10.558, 10.189], [3.865, 0.357, 11.772], [-0.003, 5.165, 11.275], [1.808, 2.898, 5.869], [3.081, 8.616, 6.729], [9.067, 0.556, 19.78], [1.946, 9.484, 23.377], [5.58, 5.861, 19.66], [5.446, 9.482, 23.373], [3.629, 4.696, 18.15], [7.318, 4.563, 19.024], [8.945, 5.72, 19.743], [3.697, 3.085, 22.939], [1.432, 8.297, 18.97], [3.678, 10.194, 19.066], [7.587, 1.716, 17.264], [7.678, 4.58, 17.173], [3.699, 4.554, 21.548], [7.198, 4.553, 21.557], [9.114, 0.754, 16.626], [1.955, 7.041, 23.322], [4.864, 8.891, 15.216], [0.196, 4.557, 21.56], [7.196, 3.08, 22.944], [8.72, 3.108, 19.372], [5.916, 3.098, 19.257], [8.946, 7.04, 23.328], [3.79, 3.084, 19.409], [3.066, 8.617, 15.8], [3.126, 2.11, 15.307], [3.023, 9.992, 17.218], [9.195, 8.325, 19.476], [1.95, 4.233, 23.369], [7.2, 1.828, 21.358], [3.744, 6.652, 19.068], [3.704, 7.082, 21.363], [0.189, 1.831, 21.362], [7.534, 7.146, 17.488], [5.449, 5.672, 21.845], [0.194, 9.803, 21.563], [7.199, 7.081, 21.366], [-0.024, 1.879, 15.666], [3.695, 9.802, 21.556], [8.944, 4.232, 23.377], [8.71, 6.008, 16.241], [0.21, 2.644, 19.333], [3.698, 8.334, 22.95], [0.095, 9.776, 19.01], [0.196, 8.336, 22.957], [8.946, 5.673, 21.853], [1.883, 5.895, 19.7], [5.448, 1.789, 23.309], [7.196, 8.333, 22.953], [3.695, 1.828, 21.357], [1.868, 10.718, 19.808], [7.198, 9.8, 21.559], [5.448, 7.038, 23.323], [7.168, 8.132, 19.09], [0.195, 3.085, 22.947], [1.159, 3.342, 17.511], [5.447, 10.916, 21.84], [0.198, 7.083, 21.371], [8.944, 9.484, 23.381], [1.945, 10.92, 21.846], [5.444, 4.23, 23.37], [7.197, 1.342, 19.155], [5.336, 0.566, 19.776], [7.174, 9.891, 18.385], [0.265, 1.104, 18.004], [1.944, 1.793, 23.314], [8.945, 10.92, 21.847], [1.938, 1.346, 16.553], [1.949, 5.673, 21.847], [0.058, 6.015, 17.301], [8.942, 1.79, 23.32], [3.41, 1.664, 18.159], [4.738, 8.411, 18.99], [10.4, 8.975, 14.908], [0.179, 9.277, 12.895], [9.776, 1.993, 13.817], [9.103, 1.756, 12.002], [7.709, 9.429, 12.303], [6.816, 2.905, 14.381], [6.014, 5.411, 13.638], [0.097, 6.806, 19.248], [9.098, 7.523, 14.933], [8.426, 4.908, 14.568], [8.597, 7.599, 12.21], [9.978, 9.42, 17.062], [4.953, 2.532, 14.834], [1.566, 7.631, 14.705], [1.946, 5.087, 16.978], [2.021, 4.788, 15.03], [3.013, 6.949, 17.078], [2.1, 6.082, 13.587], [1.926, 3.256, 20.045], [6.755, 9.452, 14.97]]}, "run_times": ["melt and quench of 2 cells with the learned potential PET-MAD, 64 runs (164 atoms): 2,399 to 5,592 s each on 4 vCPUs (AMD EPYC, Intel Xeon).", "r²SCAN relaxation, 123 runs (164 atoms): 128 to 1,615 s each on 16 vCPUs (AMD EPYC, Intel Xeon).", "HSE06 single point, 4 runs (164 atoms): 412 to 1,012 s each on 16 vCPUs (AMD EPYC, Intel Xeon)."]}